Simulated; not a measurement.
{"formula": "Ca2FeAlO5", "space_group": "Ima2", "property": "band gap", "method": {"name": "HSE06, without phonons or spin–orbit coupling", "program": "dft", "known_error": "In our tests on 44 magnetic insulators of 3d metals, HSE06 missed the measured gap, mostly an edge of absorption, by 0.7 eV on average, and was usually too wide."}, "notes": ["Excitations within a partly filled d shell can absorb light far below this gap.", "Coordinates of k are in the reciprocal axes of the conventional cell.", "The remaining notes are on the crystal's structure and ground state.", "r²SCAN+U can choose the wrong magnetic order, or give one to a crystal that really has none."], "values": {"band_gap_eV": 3.28, "gap_type": "indirect", "valence_top_at": "zone-boundary point k = (0.5, 0.5, 0)", "conduction_bottom_at": "zone-boundary point k = (0.5, 0, 0.5)", "least_direct_gap_eV": 3.35, "least_direct_gap_at": "zone-boundary point k = (0.5, 0.5, 0)", "sizes_of_the_largest_moments_within_atomic_spheres_μB": {"Fe": 3.93}}, "structure": {"cell": {"a": 14.342, "b": 5.625, "c": 5.359}, "sites": [["Ca", "8c", 0.1095, 0.0306, 0], ["Fe", "4a", 0, 0, 0.4899], ["Al", "4b", 0.25, 0.5757, 0.0312], ["O", "4b", 0.25, 0.6495, 0.3596], ["O", "8c", 0.0149, 0.7462, 0.2416], ["O", "8c", 0.1463, 0.0724, 0.4633]], "relaxed_in": "r²SCAN+U (U = 2.5 eV on Fe)", "starting_structure": "a calculated one from the Materials Project"}, "ground_state": {"method": "r²SCAN+U", "program": "dft", "energy_above_hull_meV_per_atom": 0, "band_gap_eV": 2.27, "magnetic_order": "antiferromagnetic"}, "run_times": {"this_property": ["HSE06 single point with band energies (18 atoms, 32 k-points, bands at 3 k-points, spin-polarised): 55 s on 16 vCPUs (AMD EPYC)."]}}